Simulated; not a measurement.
{"formula": "K2Cu2ThTe4", "space_group": "C2/m", "property": "refractive index and optical absorption", "method": {"name": "r²SCAN+rVV10 by independent particles, moved to HSE06's gap, without excitons, local fields, phonons or spin–orbit coupling", "program": "dft", "known_error": "In our tests on 54 crystals with direct gaps over 1.2 eV, it missed the refractive index measured below the gap by 3% on average, while Abbe numbers were about a quarter too high, and absorption near the edge was often only half the measured."}, "notes": ["If p, d or f levels of Te form a band edge, spin–orbit coupling mixes them, which can brighten a weak or forbidden transition, though not one that parity forbids, and can shrink the spread between polarisations.", "The onsets share the error of HSE06's gap. In our tests on 80 compounds of Cu or Ag, HSE06 missed the measured gap by 0.35 eV on average, and was usually too narrow.", "The remaining notes are on the crystal's structure and ground state.", "r²SCAN+rVV10 puts Cu's and Ag's filled d levels too high, so such a compound's gap is typically 0.6 to 1.1 eV too narrow, and can close."], "caution": "Some of these results are doubtful; see the notes after them.", "values": {"refractive_index_at_long_wavelengths": 2.73, "electronic_permittivity": 7.46, "refractive_index_at_589_nm": 3.21, "refractive_index_at_589_nm_by_polarisation": {"nearly perpendicular to the ab plane": 2.87, "along b": 3.3, "at 8° from a": 3.43}, "birefringence_at_long_wavelengths": 0.23, "birefringence_at_589_nm": 0.561, "abbe_number": null, "onset_of_direct_absorption_at_1_per_μm_eV": 1.6, "onset_above_band_gap_eV": 0.67, "onset_of_direct_absorption_at_10_per_μm_eV": 2.53, "direct_absorption_at_589_nm_per_μm": 2.7, "efficiency_of_an_ideal_solar_cell_0.5_μm_thick_by_direct_absorption_percent": 15.8}, "structure": {"cell": {"a": 15.926, "b": 4.374, "c": 8.368, "beta": 109.77}, "sites": [["K", "4i", 0.137, 0, 0.5614], ["Cu", "4i", 0.3204, 0, 0.0073], ["Th", "2a", 0, 0, 0], ["Te", "4i", 0.2055, 0, 0.1835], ["Te", "4i", 0.4778, 0, 0.249]], "relaxed_in": "r²SCAN+rVV10", "starting_structure": "a calculated one from the Alexandria database"}, "ground_state": {"method": "r²SCAN+rVV10", "program": "dft", "energy_above_hull_meV_per_atom": 7, "magnetic_order": "none"}, "notes_on_the_results": {"notes": ["Every transition is moved up by 0.37 eV, which makes the least direct gap 0.94 eV, as in HSE06. That is also its band gap.", "The transition across r²SCAN+rVV10's least direct gap, at Γ, is weak: its Kane energy 2|p|²/m is 0.03 eV, as a mean over polarisations. The first transition at that point whose mean Kane energy is 1 eV or more lies 1.45 eV higher.", "Direct absorption that is under 1 per μm, but can still matter in a thick piece, begins at the least direct gap of 0.94 eV.", "Some polarisation reaches 1 per μm at 1.53 eV, and at 1.91 eV all of them do, a spread of 0.38 eV. The first polarisation lies at 32° from a and the last along b, 90° apart.", "Up to 8 eV, the mean ε₂, smoothed by 0.1 eV, has peaks of 8.8 at 3.3 eV and 9.5 at 5.6 eV.", "Light of 589 nm lies above the direct gap, so the index there is the real part of a complex one, which we haven't tested and which can change fast with the wavelength. The mean index rises by 0.8195 from 656 to 486 nm, for an Abbe number of 2.7, which doesn't count, since the crystal absorbs at or near those wavelengths.", "Sunlight (AM1.5G) offers 51.5 mA/cm² above the band gap of 0.94 eV, of which a film 500 nm thick on a mirror, with no reflection at its front, absorbs 27.1. With only the radiative loss of a perfect absorber with that gap, a film's efficiency would be 15.8%.", "Spin–orbit coupling, which is left out, narrows the least direct gap by 0.10 eV, and may move the onsets by as much."]}, "run_times": {"this_property": ["HSE06 single point with band energies (9 atoms, 72 k-points, bands at 2 k-points): 55 s on 16 vCPUs (Intel Xeon).", "HSE06 single point (9 atoms, 72 k-points): 35 s on 16 vCPUs (Intel Xeon).", "r²SCAN+rVV10 single point with independent-particle optics (9 atoms, 135 k-points, 127 bands, k·p interpolation between the k-points): 2.0 min on 4 vCPUs (Intel Xeon).", "r²SCAN+rVV10 single point with independent-particle optics (9 atoms, 135 k-points, 1 k-point for the optics, 27 empty bands): 64 s on 4 vCPUs (Intel Xeon).", "Together these used 36 vCPU-minutes."]}}